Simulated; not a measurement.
{"formula": "Hf2Ru5B2Sb", "space_group": "P4/mbm", "property": "Mössbauer parameters", "of": {"nucleus": "121Sb"}, "method": {"name": "r²SCAN", "program": "dft", "known_error": "In our tests its isomer shifts missed 16 measured ones by 0.5 mm/s on average, and its quadrupole couplings missed 83 measured ones of various elements, three of them Sb's, by 10% in the median."}, "notes": ["The parameters are for atoms at rest. Velocities are for the γ ray of 37.13 keV. The coupling is eQVzz, for the ground level's tabulated quadrupole moment Q of −543 mb (Stone, IAEA, INDC(NDS)-0833, 2021).", "The isomer shift is against InSb, from the density at the nucleus by a straight line that is fitted to the measured shifts of 16 sites. In our tests that line put InSb itself at +0.47 mm/s, and not at zero. How well it ranks similar crystals hasn't been tested.", "Spin–orbit coupling is left out, which can move the gradients at and beside Hf and Sb. In our tests it moved some heavy elements' by next to nothing, and Bi's in Bi₂Se₃ by over half."], "structure": {"cell": {"a": 9.437, "c": 3.088}, "sites": [["Hf", "4g", 0.1751, 0.6751, 0], ["Ru", "2c", 0, 0.5, 0.5], ["Ru", "8j", 0.0707, 0.2196, 0.5], ["B", "4g", 0.379, 0.879, 0], ["Sb", "2a", 0, 0, 0]], "relaxed_in": "r²SCAN", "starting_structure": "a guess, made by putting other elements into another crystal's structure, and relaxing or resizing it with learned potentials"}, "values": {"sites": {"Sb": {"isomer_shift_mm_per_s": 3.74, "quadrupole_coupling_mm_per_s": -6.48, "Vzz_1e21_V_per_m2": 14.8, "asymmetry": 0, "Vzz_axis": "along c"}}}, "ground_state": {"method": "r²SCAN", "program": "dft", "energy_above_hull_meV_per_atom": 0, "magnetic_order": "none"}, "notes_on_the_results": {"notes": ["By Löwdin's projections, Sb's valence shell holds 1.36 s and 3.27 p electrons, of which the p orbital along the axis of Vzz holds 0.97 electrons, and the two across it 1.15 each on average. These counts move charge from anions to cations, so they compare only between sites with like neighbours, and to about 0.03 electron. In our tests an imbalance of under 0.2 electron followed the gradient poorly. In a few test crystals an s electron was worth about −19 mm/s of shift, and a p electron +1."]}, "run_times": {"this_property": ["r²SCAN single point with electric field gradients, 2 runs (20 atoms): 14 s (700 k-points) and 26 s (324 k-points) on 16 vCPUs.", "r²SCAN single point (20 atoms, 324 k-points): 35 s on 16 vCPUs (Intel Xeon).", "Together these used 20 vCPU-minutes."]}}